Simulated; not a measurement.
{"formula": "TbPdAl", "space_group": "P-62m", "property": "orbital make-up of the electronic states", "method": {"name": "r²SCAN, with Löwdin's projections of the states", "program": "our DFT code", "known_error": "In our tests on 61 crystals, our DFT code and VASP agreed within 0.05 eV on a centre and 1 point on a share nine times in ten, but another choice of orbitals often changes a share by 10 to 60% of itself, and typically moves a centre by 0.1 eV, or by 0.3 for an early metal's d and 0.7 for a metal's p."}, "notes": ["Our DFT code projects the states on free atoms' orbitals, made orthogonal by Löwdin's method, and our own script averages over energy, so counts and shares are approximate.", "A shell's centre is the mean energy of the middle 80% of its filled states, over all its element's atoms, and its marks are the means around their 10% and 90% points. Its count includes its share of the bonds, so a formally empty shell has one too.", "Energies are from the Fermi level, and states are counted down to −12 eV, or −17 for Tb 5d and Al 3p. A shell may have gaps between its marks, so its centre is a mean and needn't be a level. Weight in a distant band can pull a mark far out, and the centre too.", "Densities of states are of both spins, and are converged to about 5%, except beside narrow peaks and in dips. Those at the Fermi level are averaged over about 0.1 eV, so beside a steep edge they take in its tail.", "The rest of the states lies in shells that aren't named, such as most elements' outer s, or in no orbital, as between the atoms. Most metals' empty p shells aren't projected on, so their neighbours' counts and shares take in part of that weight.", "The d shell of Tb is wide enough to take in part of the neighbours' states, so its weight in the filled states and at the Fermi level can be too high.", "The remaining notes are on the crystal's structure and ground state.", "A real form can lie above another if it is made at high pressure or temperature. DFT can also misrank two forms, as r²SCAN puts rutile above anatase, and hcp Co above bcc.", "Tb is calculated as trivalent, with its 4f electrons held in the core, so their moment and levels are left out. Its PAW file is pslibrary's, regenerated with an added f projector that was set by agreement with VASP."], "caution": "The crystal's structure or ground state is in some doubt; see the notes after the results.", "structure": {"cell": {"a": 7.062, "c": 4.131}, "sites": [["Tb", "3f", 0.4172, 0, 0], ["Pd", "1a", 0, 0, 0], ["Pd", "2d", "1/3", "2/3", 0.5], ["Al", "3g", 0.7671, 0, 0.5]], "relaxed_in": "r²SCAN", "starting_structure": "a calculated one from the Materials Project"}, "values": {"filled_shells": {"Tb 5d": {"electrons_per_atom": 2.1, "centre_eV": -2.36, "lower_mark_eV": -5.1, "upper_mark_eV": -0.3}, "Pd 4d": {"electrons_per_atom": 9.2, "centre_eV": -3.72, "lower_mark_eV": -4.6, "upper_mark_eV": -2.7}, "Al 3p": {"electrons_per_atom": 2.3, "centre_eV": -2.59, "lower_mark_eV": -5.7, "upper_mark_eV": -0.3}}, "states_at_the_fermi_level_per_eV_per_atom": 0.63, "mean_states_per_eV_per_atom_in_ranges_from_the_fermi_level": {"−1.5 to 0 eV": 0.5, "−0.3 to 0 eV": 0.59, "0 to 0.3 eV": 0.57, "0 to 1.5 eV": 0.48}, "shares_at_the_fermi_level_percent": {"Tb 5d": 43, "Al 3p": 33, "Pd 4d": 10, "the rest": 14}, "states_at_the_fermi_level_per_eV_per_atom_of_its_element": {"Tb 5d": 0.81, "Pd 4d": 0.19, "Al 3p": 0.63}}, "ground_state": {"method": "r²SCAN", "program": "our DFT code", "energy_above_hull_meV_per_atom": 11, "magnetic_order_without_4f_moments": "none"}, "notes_on_the_results": {"notes": ["Within 1.5 eV of the Fermi level the density of states, per eV and atom and averaged over about 0.1 eV, is highest (0.77) at −0.55 eV. It stays above half of that from −1.08 to +0.97 eV. Within 1.5 eV of the Fermi level it is lowest (0.23) at −1.40 eV.", "The remaining notes are on the crystal's structure and ground state.", "The crystal lies 11 meV per atom above another structure of this formula, one from the Materials Project in space group Pnma."]}, "run_times": {"this_property": ["Our DFT code, r²SCAN single point with density of states (9 atoms, 324 k-points, 1,936-point k-mesh for the density of states): 29 s on 16 vCPUs (AMD EPYC)."]}}